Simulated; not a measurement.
{"formula": "LaNiPuO6", "space_group": "P-31c", "property": "band gap", "method": {"name": "HSE06, without phonons or spin–orbit coupling", "program": "dft", "known_error": "We have no test on such magnets, and in our tests on four magnetic dioxides of actinides HSE06 missed the measured gap by 0.3 eV on average."}, "notes": ["Excitations within a partly filled d shell can absorb light far below this gap.", "Spin–orbit coupling, which is left out, splits a partly filled f shell, and may change this gap markedly.", "The remaining notes are on the crystal's structure and ground state.", "A partly filled 5f shell has several states in r²SCAN, and a calculation can end in one that is up to 0.1 eV per atom above the lowest, with another gap and another ranking of the magnetic orders.", "r²SCAN puts the filled 5f levels of plutonium too high and the empty ones too low, so the real gap may be much wider than r²SCAN's, as it was by 1.5 to 2 eV in our tests of three dioxides.", "r²SCAN+U can choose the wrong magnetic order, or give one to a crystal that really has none."], "caution": "The crystal's structure or ground state is in some doubt; see the notes after the results.", "structure": {"cell": {"a": 5.268, "c": 10.631}, "sites": [["La", "2b", 0, 0, 0], ["Ni", "2c", "1/3", "2/3", 0.25], ["Pu", "2d", "2/3", "1/3", 0.25], ["O", "12i", 0.0095, 0.3644, 0.6436]], "relaxed_in": "r²SCAN+U (U = 2.4 eV on Ni)", "starting_structure": "a calculated one from the Alexandria database"}, "values": {"band_gap_eV": 2.71, "gap_type": "direct", "valence_top_at": "M", "conduction_bottom_at": "M", "least_direct_gap_eV": 2.71, "band_gap_with_spin_orbit_eV": null, "sizes_of_the_largest_moments_within_atomic_spheres_μB": {"Ni": 1.7, "Pu": 1.34, "O": 0.14}}, "ground_state": {"method": "r²SCAN+U", "program": "dft", "energy_above_hull_meV_per_atom": 43, "band_gap_eV": 1.61, "band_gap_with_spin_orbit_eV": 1.19, "magnetic_order": "antiferromagnetic", "kind_of_order_is_decided_in_this_method": false}, "notes_on_the_results": {"notes": ["HSE06 with spin–orbit coupling isn't set up here for magnets. The change that the coupling makes in r²SCAN+U would leave a gap of 2.29 eV, but what it does to this partly filled shell there needn't hold in HSE06.", "The remaining notes are on the crystal's structure and ground state.", "The ground state's moments on plutonium are the spins alone, without the orbital moments that spin–orbit coupling brings. The real moments on plutonium, and their order, may be quite different, or they may vanish.", "The magnetic order is undecided, since the lowest states are too close to rank with confidence.", "The gap depends on the order: in r²SCAN+U and on the same k-points, another state, with a net moment of 1.0 μB per formula unit, has a gap that is 0.07 eV narrower."]}, "run_times": {"this_property": ["HSE06 single point, 2 runs (18 atoms, 32 k-points, spin-polarised): 1.7 to 2.7 min each on 16 vCPUs.", "PBEsol+U single point, 2 runs (18 atoms, 12 k-points, spin-polarised): 18 s each on 4 vCPUs (Intel Xeon).", "PBEsol+U search for the lowest filling of the orbitals (18 atoms, 12 k-points, spin-polarised, light settings): 54 s on 4 vCPUs (Intel Xeon).", "Together these used 76 vCPU-minutes."]}}